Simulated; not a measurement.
{"material": "amorphous Ge₇S₅₅Te₃₈", "nominal_atomic_percent": {"Ge": 7.0, "S": 55.0, "Te": 38.0}, "how_its_cells_were_made": "A learned potential (a NEP) cooled 6 melts of about 100 atoms (starting temperature 1200 K) at 0.7 K/ps, under 0.3 GPa, and another, PET-MAD, annealed them. VASP, in r²SCAN+rVV10 without spin, then relaxed each glass's atoms and volume at 0 K. The melts were cooled under a load, which was chosen to bring six trial glasses near their measured densities. So fast a quench leaves more disorder than a real glass has, and the composition may really crystallise or unmix.", "cells": 6, "density": {"method": "The volume that VASP's r²SCAN+rVV10 gave after the learned potential's quench.", "known_error": "It was about 4% under the measured density in 32 chalcogenide glasses and films.", "g_per_cm3": 3.96}, "thermal_conductivity": {"method": "Calculated by the harmonic theory of Allen and Feldman, in r²SCAN+rVV10 without spin, by our plane-wave PAW DFT code. That relaxed each cell's atoms again at its volume, to 0.003 eV/Å, and found its force constants by perturbation theory, at 300 eV and Γ. They were interpolated to 4×4×4 wavevectors, with the long-ranged forces of the Born charges. Those forces are left out in cell 4, where the filled and empty levels at that k-point, which may be a defect's, lie within 0.5 eV, and the levels there are smeared by 0.05 eV. A mode's diffusivity sums its couplings to the others by the heat flux, and we gave that sum's delta function a Gaussian's standard deviation of 0.42 to 0.44 meV, which is four spacings of the lower half of the modes. The modes have Bose–Einstein statistics, and the structure is frozen at every temperature. Anharmonicity, the long free paths of sound waves, any electrons' heat and a film's interfaces are left out.", "known_error": "It usually reads low, and it failed its check on changes. For about 35 chalcogenide glasses and films at room temperature, it gave a median of about 0.75 of the measured value, and 0.6 to 1.15 for eight in ten. Most bulk selenides read about 0.7, as did Ge₂Sb₂Te₅, the best-measured film, while one laboratory's films and two Te-rich glasses mostly read high. It followed the changes among bulk Ge–Ga–Se glasses, but among like tellurides it did worse than assuming none. Other temperatures are unchecked, and many such glasses soften or crystallise below 600 K.", "numerical_tests": "In tests on about ten chalcogenide cells, another k-point moved the value at 300 K by up to 4%, and the recommended 500 eV by about 1% at most. Leaving out the Born charges' forces lowered it by 2 to 6%. VASP's force constants, with our own sum, gave 7% more in one cell. Twice the atoms moved GeSe₂'s by −1 ± 3%.", "cautions": ["Some of these results are doubtful; see the notes after them."], "at_300_k_w_per_m_k": 0.144, "its_standard_error_over_the_cells": 0.002, "by_cell_at_300_k_w_per_m_k": {"1": 0.15, "2": 0.14, "3": 0.136, "4": 0.141, "5": 0.151, "6": 0.143}, "thermal_diffusivity_at_300_k_mm2_per_s": 0.112, "by_temperature_w_per_m_k": {"100 K": 0.131, "150 K": 0.138, "200 K": 0.141, "250 K": 0.143, "300 K": 0.144, "400 K": 0.145, "500 K": 0.145, "600 K": 0.145}, "notes_on_the_results": {"cautions": ["In cells 3 and 6, some interpolated modes away from Γ are imaginary, and are left out."]}}, "minimum_thermal_conductivity": {"method": "Cahill and Pohl's formula, for comparison, with the speeds of sound from Voigt's averages of VASP's r²SCAN+rVV10 elastic constants. For those a learned potential proposed how the ions follow a strain.", "known_error": "It reads high. For about 35 chalcogenides, the value at 300 K was a median 1.3 times the measured one, and 1.1 to 2.1 for eight in ten. Such cells' Young's moduli average about 14% under the measured ones, so the speeds are probably a little low.", "longitudinal_and_transverse_speeds_km_per_s": [2.34, 1.26], "at_300_k_w_per_m_k": 0.28, "at_high_temperature_w_per_m_k": 0.28}, "thermodynamics": {"method": "Our harmonic sums over the same r²SCAN+rVV10 modes of our DFT code, at constant volume.", "known_error": "They weren't checked against measurements. They leave out anharmonicity, expansion, the glass transition and the configurational entropy.", "heat_capacity_j_per_g_k": {"100 K": 0.225, "150 K": 0.271, "200 K": 0.297, "250 K": 0.313, "300 K": 0.323, "400 K": 0.334, "500 K": 0.34, "600 K": 0.343}, "vibrational_entropy_at_300_k_j_per_k_and_mole_of_atoms": 39.3, "zero_point_energy_mev_per_atom": 31.9}, "vibrations": {"method": "Our sums over the same harmonic r²SCAN+rVV10 modes and Allen–Feldman diffusivities of our DFT code, with the cells pooled. A participation ratio is 1 where all atoms share a mode's energy equally.", "known_error": "They weren't checked against measurements. In four cells of various glasses, VASP's wavenumbers agreed within about 5 cm⁻¹ (root mean square). So small a cell describes the lowest band poorly, and overstates a localised mode's participation ratio.", "columns": ["per cent of the modes", "their mean diffusivity in mm²/s", "per cent of the conductivity at 300 K", "their mean participation ratio at Γ", "per cent of the infrared intensity at Γ, by the Born charges of cells 1, 2, 3, 5 and 6"], "by_wavenumber_per_cm": {"0 to 50": [16.8, 0.296, 48.0, 0.35, 2.9], "50 to 100": [22.5, 0.153, 32.9, 0.36, 9.1], "100 to 150": [16.9, 0.079, 12.4, 0.28, 12.6], "150 to 200": [12.2, 0.036, 4.1, 0.15, 13.7], "200 to 250": [5.1, 0.02, 0.9, 0.06, 11.6], "250 to 300": [6.2, 0.01, 0.5, 0.04, 9.4], "300 to 350": [7.3, 0.009, 0.5, 0.05, 10.1], "350 to 400": [5.5, 0.014, 0.6, 0.07, 20.0], "400 to 450": [3.4, 0.006, 0.1, 0.05, 7.3], "450 to 500": [3.2, 0.001, 0.0, 0.03, 2.4], "500 to 550": [1.0, 0.001, 0.0, 0.02, 1.1]}}, "dielectric_response": {"method": "Perturbation theory in r²SCAN+rVV10 by our DFT code, on one shifted k-point, with the ions' part from the harmonic modes at Γ. One soft mode can dominate that part in a cell, so these are medians over cells 1, 2, 3, 5 and 6.", "known_error": "These weren't checked against measurements, and defect levels in a quenched cell's gap can inflate them. In 99 chalcogenide cells the electronic constant was a median 6% above that of a method in VASP, and the static one 9%. In cells 1, 2, 3, 5 and 6, the program warned that the k-points may be too few for this response.", "electronic_dielectric_constant": 9.85, "static_dielectric_constant": 19.0, "mean_born_charges_e": {"Ge": 2.97, "S": -1.02, "Te": 0.91}}, "run_times": ["r²SCAN+rVV10 relaxation, perturbation theory with a field and Allen–Feldman sums in our DFT code, 5 runs (100 atoms): 701 to 1,077 s each on 16 vCPUs (AMD EPYC).", "r²SCAN+rVV10 relaxation, perturbation theory and Allen–Feldman sums in our DFT code (100 atoms): 726 s on 16 vCPUs (AMD EPYC)."]}